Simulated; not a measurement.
{"formula": "WO3", "space_group": "P6/mmm", "property": "Seebeck coefficient against doping and temperature", "of": {"carriers": "holes"}, "method": {"name": "Boltzmann equation at a constant relaxation time, on HSE06's bands with spin–orbit coupling, as our own script fitted them to its levels and r²SCAN's", "program": "The DFT code and BoltzTraP2 26.3.1", "known_error": "In our tests on 16 doped crystals with gaps under 1 eV in r²SCAN, it missed 66 measured coefficients by 20 μV/K in the median, and nine in ten by under 70."}, "notes": ["BoltzTraP2 interpolated the bands from 154 k-points that symmetry leaves distinct, and misses further points near the edges by about 2 meV.", "Each mass is that of one parabolic band with as many holes and the same conductivity or Seebeck coefficient.", "The values without an axis are for grains of all orientations side by side.", "While one sign of carrier conducts, the coefficient depends on how the relaxation time changes with energy, and not on its length. The second set of values has scattering in proportion to the density of states, which in doped crystals missed measurements by more, nearly always falling short, and sometimes had the wrong sign.", "Doping only moves the Fermi level in the static crystal's bands, which is crude at 10²¹ per cm³. Phonon drag and polarons are left out, and whether the crystal can be so doped or so heated isn't calculated."], "caution": "Some of these results are doubtful; see the notes after them.", "values": {"net_doping_per_cm3": [1e+18, 1e+19, 1e+20, 1e+21], "seebeck_coefficient_microvolt_per_K": {"300 K": [719, 520, 322, 128], "600 K": [779, 581, 383, 185], "900 K": [813, 615, 417, 219]}, "seebeck_coefficient_with_scattering_by_density_of_states_microvolt_per_K": {"300 K": [696, 498, 304, 122], "600 K": [770, 572, 374, 179], "900 K": [801, 608, 409, 212]}, "seebeck_coefficient_by_axis_microvolt_per_K": {"a": {"300 K": [721, 523, 325, 131], "600 K": [781, 582, 384, 185], "900 K": [812, 614, 416, 217]}, "c": {"300 K": [717, 518, 320, 126], "600 K": [779, 580, 382, 185], "900 K": [814, 616, 418, 220]}}, "conductivity_over_relaxation_time_1e18_per_ohm_m_s": {"300 K": [0.014, 0.14, 1.4, 14], "600 K": [0.014, 0.14, 1.4, 14], "900 K": [0.014, 0.14, 1.4, 14]}, "conductivity_over_relaxation_time_by_axis_1e18_per_ohm_m_s": {"a": {"300 K": [0.0085, 0.085, 0.85, 8.8], "600 K": [0.0086, 0.086, 0.86, 8.7], "900 K": [0.0085, 0.085, 0.85, 8.4]}, "c": {"300 K": [0.026, 0.26, 2.6, 26], "600 K": [0.025, 0.25, 2.5, 25], "900 K": [0.025, 0.25, 2.5, 25]}}, "undoped_seebeck_coefficient_microvolt_per_K": {"900 K": -714}, "undoped_seebeck_coefficient_with_scattering_by_density_of_states_microvolt_per_K": {"900 K": -960}, "undoped_seebeck_coefficient_by_axis_microvolt_per_K": {"a": {"900 K": -705}, "c": {"900 K": -720}}, "undoped_conductivity_over_relaxation_time_1e18_per_ohm_m_s": {"900 K": 0.00068}, "undoped_conductivity_over_relaxation_time_by_axis_1e18_per_ohm_m_s": {"a": {"900 K": 0.0004}, "c": {"900 K": 0.0012}}, "undoped_carriers_of_each_sign_per_cm3": {"900 K": 7400000000000000.0}, "fermi_level_below_the_valence_band_top_eV": {"300 K": [-0.15, -0.09, -0.03, 0.05], "600 K": [-0.35, -0.23, -0.11, 0.03], "900 K": [-0.56, -0.39, -0.21, -0.01]}, "conductivity_mass_in_electron_masses": {"300 K": [2.0, 2.0, 2.0, 2.0], "600 K": [2.0, 2.0, 2.0, 2.0], "900 K": [2.0, 2.0, 2.0, 2.0]}, "seebeck_mass_in_electron_masses": {"300 K": [5.7, 5.7, 5.6, 4.9], "600 K": [4.6, 4.6, 4.5, 4.2], "900 K": [4.0, 4.0, 4.0, 3.8]}, "highest_power_factor_over_relaxation_time_1e10_W_per_m_K2_s": {"300 K": 25, "600 K": 49, "900 K": 67}, "doping_at_that_power_factor_per_cm3": {"300 K": 6e+20, "600 K": 1e+21, "900 K": 1e+21}, "seebeck_coefficient_at_that_power_factor_microvolt_per_K": {"300 K": 166, "600 K": 185, "900 K": 219}, "gap_of_these_bands_eV": 1.68}, "structure": {"cell": {"a": 7.381, "c": 3.797}, "sites": [["W", "3f", 0.5, 0, 0], ["O", "3g", 0.5, 0, 0.5], ["O", "6l", 0.2142, 0.4284, 0]], "relaxed_in": "r²SCAN", "starting_structure": "a calculated one from the Materials Project"}, "ground_state": {"method": "r²SCAN", "program": "dft", "energy_above_hull_meV_per_atom": 48, "magnetic_order": "none"}, "notes_on_the_results": {"notes": ["The bands are r²SCAN's, corrected by a fit to HSE06's own levels at 39 k-points. Near the edges the fit misses a point that is left out of it by about 4 meV, on average.", "The bands have a gap of 1.68 eV, against a gap of 0.90 eV in r²SCAN with spin–orbit coupling.", "Within 0.3 eV of their top, the valence bands have maxima at A (one valley, shared by 2 bands) and at A (one valley, 0.05 eV lower). Valleys with a barrier of under 15 meV between them count as one.", "The undoped values hang on the gap, and the coefficient above all on the assumption that electrons and holes have the same relaxation time. At 900 K they hold only for a perfect crystal, since a real one's defects can outnumber so few carriers. At 900 K the coefficient can be tens of μV/K off, since the sums count no state over 18 kT from the Fermi level. At 300 and 600 K the gap is too wide for the sums to give them.", "The highest power factor is sought among the dopings of 10¹⁷ to 10²¹ per cm³ that give the coefficient the carriers' own sign, and leave the Fermi level within 0.5 eV of the gap. At 600 and 900 K it is still rising at one of those limits.", "The remaining notes are on the crystal's structure and ground state.", "The crystal lies 48 meV per atom above another structure of this formula, a measured one (COD 2106293) in space group P-1.", "At its size, the gap in r²SCAN is typically 20 to 40% too narrow, by our tests, and can be under half the real one."]}, "run_times": {"this_property": ["r²SCAN+SOC single point with band energies, 5 runs (12 atoms, 128 k-points): from 8 s (bands at 9 k-points) to 18 s (bands at 103 k-points) on 16 vCPUs (AMD EPYC), summing to 60 s.", "Gaussian-process model of a hybrid's correction to the bands, 3 runs: 1 to 2 s each on 4 vCPUs (AMD EPYC), summing to 5 s.", "HSE06+SOC single point with band energies, 2 runs (12 atoms, 45 k-points, light settings): 86 s (bands at 12 k-points) and 92 s (bands at 18 k-points) on 16 vCPUs (AMD EPYC).", "BoltzTraP2, band interpolation and Boltzmann transport (12 atoms, 10 bands, 154 irreducible k-points): 6 s on 4 vCPUs (AMD EPYC).", "BoltzTraP2, band interpolation and search for valleys (12 atoms, 10 bands, 154 irreducible k-points): 4 s on 4 vCPUs (AMD EPYC).", "Together these used 64 vCPU-minutes."]}}